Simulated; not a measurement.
{"formula": "K3Ca2PtO6", "space_group": "C2/m", "property": "relaxed structure and formation energy", "method": {"name": "r²SCAN", "program": "our DFT code", "known_error": "On oxides and halides in our tests, it missed measured formation enthalpies by 0.07 eV per atom and volumes by 1% on average. Its competing phases and elements may have used any of our builds. Put on one zero, their energies agreed within 0.13 meV per atom in nine of ten, but about one magnetic run in fifty ended in another state."}, "notes": ["A learned potential took the relaxation's first steps, and DFT finished it. No distortion of lower symmetry was looked for, except any that an order of spins or orbitals brings, so the crystal may be unstable against one.", "The values with spin–orbit coupling rest on a further run, with no atom moved and the spins started along c. All the others leave it out. In our tests on six compounds, our DFT code and VASP differed by 0.01 eV per atom on average in the coupling's effect on the formation energy.", "The hull is built from a list of measured and predicted phases of these elements, in the same method. Most of those were relaxed by a learned potential and then loosely by DFT, which in a few left the potential's cell as it was.", "In our tests the cohesive energies of 22 transition metals missed by 0.4 eV per atom on average, and a compound carries its elements' errors in proportion.", "The states at the Fermi level are averaged over about 0.1 eV.", "A label such as K1 counts that element's sites, in the structure's order.", "The formation energy is relative to bcc K, fcc Ca, fcc Pt and O₂ molecules.", "Our list of phases has no other structure of this formula, so none was compared.", "Its two gaps alone don't show whether spin–orbit coupling has inverted the bands.", "Without a U, r²SCAN can turn an insulating oxide or halide with moments into a metal.", "The magnetic orders were compared without spin–orbit coupling, which is strong on Pt, and can change which is lowest.", "r²SCAN can give a metal moments that are too large, or that the real one lacks, and can choose the wrong order."], "caution": "Some of these results are doubtful; see the notes after them.", "structure": {"cell": {"a": 5.822, "b": 10.021, "c": 6.373, "beta": 107.99}, "sites": [["K", "2a", 0, 0, 0], ["K", "4g", 0, 0.3314, 0], ["Ca", "4h", 0, 0.166, 0.5], ["Pt", "2d", 0, 0.5, 0.5], ["O", "4i", 0.2684, 0, 0.6885], ["O", "8j", 0.2083, 0.3541, 0.686]], "relaxed_in": "r²SCAN", "before_relaxation": {"source": "a calculated one from the Alexandria database", "space_group": "C2/m", "cell": {"a": 5.887, "b": 10.186, "c": 6.439, "beta": 107.89}, "sites": [["K", "2a", 0, 0, 0], ["K", "4g", 0, 0.3331, 0], ["Ca", "4h", 0, 0.1666, 0.5], ["Pt", "2d", 0, 0.5, 0.5], ["O", "4i", 0.2686, 0, 0.6866], ["O", "8j", 0.2097, 0.3529, 0.6867]]}}, "values": {"formation_energy_eV_per_atom": -1.879, "energy_above_hull_meV_per_atom": 17, "cohesive_energy_eV_per_atom": 4.33, "band_gap_eV": 0.0, "states_at_fermi_level_per_eV_per_atom": 0.52, "unenhanced_sommerfeld_coefficient_mJ_per_K2_per_mol_of_atoms": 1.21, "density_g_per_cm3": 4.59, "volume_Å3_per_atom": 14.73, "magnetic_order": "ferromagnetic", "kind_of_order_is_decided_in_this_method": false, "net_moment_μB_per_formula_unit": 1.0, "formation_energy_with_spin_orbit_eV_per_atom": -1.899, "band_gap_with_spin_orbit_eV": 0.08, "dimensions_of_bonding": 3, "is_polar": false, "nearest_neighbours_Å": {"Pt–O": 2.03, "Ca–O": 2.34, "K–O": 2.63}, "neighbours": {"K1": "6 O (4 at 2.63 and 2 at 2.88 Å)", "K2": "6 O (2 at 2.64, 2 at 2.65 and 2 at 2.87 Å)", "Ca": "6 O (2 at 2.34, 2 at 2.35 and 2 at 2.36 Å) [CaO₆ octahedron, angles 74 to 99°]", "Pt": "6 O (4 at 2.03 and 2 at 2.06 Å) [PtO₆ octahedron]", "O1": "1 Pt at 2.06 Å, 2 Ca at 2.34 Å and 3 K (2 at 2.64 and 1 at 2.88 Å)", "O2": "1 Pt at 2.03 Å, 2 Ca at 2.35 and 2.36 Å and 3 K (1 at 2.63, 1 at 2.65 and 1 at 2.87 Å)"}, "shortest_distances_of_other_pairs_Å": {"K–K": 3.32, "Ca–Ca": 3.33, "Ca–Pt": 3.35, "K–Ca": 3.59, "K–Pt": 3.59}, "lowest_mixture_of_other_formulas": [{"formula": "K3PtO4", "space_group": "I4/mmm", "share_of_atoms": 0.667, "formation_energy_eV_per_atom": -1.234, "structure_is_from": "Alexandria"}, {"formula": "CaO", "space_group": "Fm-3m", "share_of_atoms": 0.333, "formation_energy_eV_per_atom": -3.219, "structure_is_from": "the Materials Project"}], "energy_above_that_mixture_meV_per_atom": 17}, "notes_on_the_results": {"notes": ["Through its 6 O, Ca shares edges with 3 Ca and 3 Pt. Through its 6 O, Pt shares edges with 6 Ca. That count leaves out K.", "The magnetic order is undecided, since the lowest states are too close to rank with confidence.", "Its Fermi level lies about 0.2 eV below a gap of about 2.4 eV, with 1 hole between them for every 12 atoms.", "Spin–orbit coupling takes its largest spin moment from 0.34 to 0.14 μB."]}, "run_times": {"relaxation_and_ground_state": ["The learned potential PET-MAD, first guess at the structure, which DFT may not use (12 atoms): 12 s on 4 vCPUs (AMD EPYC).", "Our DFT code, r²SCAN single point, 7 runs (12 atoms): from 13 s (5×5×5 k-mesh, light settings) to 27 s (128 k-points, spin-polarised, light settings) on 4 vCPUs (Intel Xeon), summing to 2.7 min.", "Our DFT code, r²SCAN single point, 11 runs (spin-polarised): from 7 s (24 atoms, 64 k-points, light settings) to 74 s (24 atoms, 360 k-points) on 16 vCPUs, summing to 4.3 min.", "Our DFT code, r²SCAN relaxation, 3 runs (spin-polarised, 6 steps): from 24 s to 53 s (both of those: 24 atoms, 120 k-points) on 16 vCPUs, summing to 2.0 min.", "Our DFT code, r²SCAN single point with band energies, 3 runs (12 atoms, 720 k-points, spin-polarised): from 31 s (bands at 10 k-points) to 75 s (bands at 366 k-points) on 16 vCPUs (Intel Xeon), summing to 2.4 min.", "Our DFT code, r²SCAN single point with density of states (12 atoms, 5×5×5 k-mesh, 10×10×10 k-mesh for the density of states, spin-polarised): 20 s on 16 vCPUs (Intel Xeon).", "Our DFT code, r²SCAN+SOC single point with density of states (12 atoms, 5×5×5 k-mesh, 10×10×10 k-mesh for the density of states): 2.4 min on 16 vCPUs (Intel Xeon).", "Our DFT code, r²SCAN+SOC single point with band energies, 2 runs (12 atoms, 5×5×5 k-mesh): 13 s (bands at 18 k-points) and 14 s (with a search for the band edges over many further k-points) on 16 vCPUs (AMD EPYC).", "Together these used 3.4 vCPU-hours."]}}